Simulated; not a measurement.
{"subject": "Diffusion of one Al adatom on TiN(111), with a full layer of O in the places of the next N", "series": ["Adatoms on TiN(111), with a full layer of O in the places of the next N, in which the adatom changes"], "substrate": "The cell has Ti₄₈N₃₆O₂₄ and one adatom, in 10.35 × 10.35 Å at 120°, and is 24.7 Å high. The slab was cut from the bulk crystal, with 7 atomic layers, of which 4 are Ti. The lowest 3 are held at the bulk's places. A held layer of O covers its back. Its lattice constants are r²SCAN+rVV10's. The full, ordered layer is an idealised ending. The clean slab was relaxed in each semilocal method, also from one random shake, which found nothing lower by over 0.02 eV.", "method": {"r²SCAN+rVV10": "Plane-wave PAW in the DFT code, with a cutoff of 570 eV (the middle of a smooth one), 3 × 3 k-points centred on Γ, Gaussian smearing of 0.15 eV extrapolated to zero, and a dipole correction. Spin is collinear, with a free moment. Each site and saddle is converged to 0.03 eV/Å on DFT's own forces, and each saddle's DFT curvature along its path is negative or nearly zero, unless a doubt says otherwise. Forces had an SCF tolerance of 1e-6 eV an atom, which is looser than the default. Each energy had the default, and the program's search for lower electronic states.", "rev-vdW-DF2": "Converged in the same way in the same cell, with a cutoff of 510 eV. Its points began at r²SCAN+rVV10's, and it had no search of its own for other sites or paths.", "RPBE": "Converged in the same way in the same cell, with a cutoff of 510 eV. Its points began at r²SCAN+rVV10's, and it had no search of its own for other sites or paths.", "search": "The learned potential PET-MAD-S v1.6.0, corrected to this case's 23 r²SCAN+rVV10 points, proposed the structures. From 6 unlike places it found 3 sites and traced 4 paths between sites. Exchange with the surface's atoms isn't covered. Every energy here is DFT's, but which sites a saddle joins, and the stability of each point in other directions, rest on that corrected potential.", "left_out": "The energies have no zero-point or thermal part, and no spin–orbit coupling. The cell is neutral, and the surface has no defects but those named."}, "known_errors": ["Against 87 measured barriers on flat faces, mostly of metals, r²SCAN+rVV10's median error is 26% (0.08 eV), more often too high than too low, which misses our mark of 20%. Between cases that share an adatom or a substrate and differ by over 0.1 eV, it has the right order in 169 of 186 pairs, with a mean error of 47% of the mean difference. The measurements have errors too, and those of different laboratories sometimes differ severalfold. Only 9 of them aren't on metals (Ge(001), Si(001), TiO2(110), graphene), and there the median error is 31% (0.09 eV), or 26% in PBEsol.", "Against 26 measured adsorption energies of metal atoms, nearly all on metals, r²SCAN+rVV10's median error is 26% (0.53 eV; always guessing the measured median gives 15%), and it binds too strongly in 21. That misses our mark of 10%.", "A harder search from other starts, begun on another potential, was made for 19 random cases of this sort (4 slower ones, on the less symmetric faces above all, had not ended, and may do worse). It changed 1 of 18 barriers by over 0.03 eV (+0.12 eV), and 3 more had a value in only one of the searches. Rearranged structures are only met by chance, and it met one over 0.1 eV below the usual search's lowest in 4 of those cases. In one its lowest site was 0.1 eV (3%) lower.", "Thicker or wider slabs of this sort weren't tried with an adatom."], "meanings": "An adsorption energy is from the clean slab and the free atom, and is negative where the atom binds. A barrier for hopping is the highest saddle on the lowest route that was found from the adatom's lowest site to a copy of it, less that site's energy. A structure counts as rearranged, and not as a site, if an atom of the slab has left its place, or if the adatom lies over 2 Å below where it would touch the slab from above (by covalent radii).", "energies_eV": {"barrier for hopping, in the easiest direction": {"r²SCAN+rVV10": 0.679, "rev-vdW-DF2": 0.404, "RPBE": 0.412}, "adsorption energy": {"r²SCAN+rVV10": -3.733, "rev-vdW-DF2": -3.562, "RPBE": -3.005}}, "agreement_between_methods": ["The barrier for hopping spans 0.275 eV among these 3 methods, or 55% of their mean size.", "The adsorption energy spans 0.728 eV among these 3 methods, or 21% of their mean size.", "They agree on the sign of each energy that more than one of them gives."], "rates_per_second": {"about": "At 25, 100, 250 and 400 °C, for crossing one copy of that saddle from the site that its barrier counts from, by transition-state theory with no tunnelling or recrossing. Every method takes r²SCAN+rVV10's prefactors, which treat the adatom alone, on a held slab, as a quantum harmonic oscillator. The prefactors haven't been checked against measurements, and an error of 0.1 eV in a barrier changes a rate 49-fold at 25 °C and 5.6-fold at 400 °C.", "hopping, in the easiest direction": {"prefactor": "3.3e13, 3.0e13, 2.7e13, 2.7e13 (from vibrations of 10.0, 10.0 and 11.9 THz at the site, and 6.0 and 7.9 THz across the saddle)", "r²SCAN+rVV10": "1.1e2, 2.0e4, 7.9e6, 2.2e8", "rev-vdW-DF2": "4.8e6, 1.0e8, 3.5e9, 2.5e10", "RPBE": "3.5e6, 8.1e7, 2.9e9, 2.2e10", "fastest_over_slowest": "4.5e4, 5.2e3, 4.5e2, 1.1e2"}}, "routes_in_r²SCAN+rVV10": {"barrier for hopping, in the easiest direction": "Routes of this height span the whole plane. On the corrected potential one of them has 2 moves, of 1.7 and 1.7 Å, and advances by (2.6, -1.5) Å."}, "sites_and_saddles_in_r²SCAN+rVV10": {"lowest site": {"nearest_neighbours_A": "3 O at 1.86, 3 Ti at 2.85", "height_over_the_clean_slab's_outermost_atom_A": 1.17, "most_displaced_atom_of_the_slab": "O, by 0.23 Å", "adatom's_Bader_charge_e": 1.81, "adatom's_Hirshfeld_moment_muB": 0.73, "cell's_moment_muB": 0.89, "change_in_the_work_function_eV": -0.62, "atoms_around_the_adatom_A": "Al 0.00 0.00 0.00; O -1.56 0.00 -1.01; O 0.78 1.35 -1.01; O 0.78 -1.35 -1.01; Ti -0.89 1.54 -2.23; Ti 1.78 0.00 -2.23; Ti -0.89 -1.54 -2.23; N 0.00 0.00 -3.37; O -1.72 2.98 -1.16; O 3.45 0.00 -1.16; O -1.72 -2.98 -1.16; Ti -3.43 0.00 -2.10; Ti 1.72 -2.97 -2.10; Ti 1.72 2.97 -2.10"}, "saddle of the hop": {"energy_over_the_lowest_site_eV": 0.679, "nearest_neighbours_A": "2 O at 1.96, 1 O at 2.46, 1 Ti at 2.70", "height_over_the_clean_slab's_outermost_atom_A": 1.48, "most_displaced_atom_of_the_slab": "Ti, by 0.27 Å", "adatom's_Bader_charge_e": 1.26, "adatom's_Hirshfeld_moment_muB": 0.0, "change_in_the_work_function_eV": -0.23, "adatom's_rough_share_of_the_motion_along_the_path": 0.85, "atoms_around_the_adatom_A": "Al 0.00 0.00 0.00; O -0.43 1.35 -1.36; O -0.43 -1.35 -1.36; O 2.01 0.00 -1.43; Ti 0.40 0.00 -2.67; O -3.03 0.00 -1.45; Ti -2.20 -1.51 -2.41; Ti -2.20 1.51 -2.41; Ti 0.37 -2.98 -2.40; Ti 0.37 2.98 -2.40; O 2.10 2.96 -1.45; O 2.10 -2.96 -1.45; N -1.36 0.00 -3.69; Ti 2.98 1.47 -2.38; Ti 2.98 -1.47 -2.38; N 1.27 1.52 -3.68; N 1.27 -1.52 -3.68"}, "other site 1": {"energy_over_the_lowest_site_eV": 0.34, "nearest_neighbours_A": "3 O at 1.88, 1 Ti at 2.49", "height_over_the_clean_slab's_outermost_atom_A": 1.22, "most_displaced_atom_of_the_slab": "Ti, by 0.35 Å", "adatom's_Bader_charge_e": 1.78, "adatom's_Hirshfeld_moment_muB": 0.75, "cell's_moment_muB": 0.87, "change_in_the_work_function_eV": -0.71, "atoms_around_the_adatom_A": "Al 0.00 0.00 0.00; O 1.54 0.00 -1.08; O -0.77 1.34 -1.08; O -0.77 -1.34 -1.08; Ti 0.00 0.00 -2.49; O 1.71 2.96 -1.19; O 1.71 -2.96 -1.19; O -3.42 0.00 -1.19; Ti 2.60 1.49 -2.15; Ti -0.02 3.00 -2.15; Ti -0.02 -3.00 -2.15; Ti 2.60 -1.49 -2.15; Ti -2.59 -1.51 -2.15; Ti -2.59 1.51 -2.15; N 0.88 1.53 -3.44; N 0.88 -1.53 -3.44; N -1.76 0.00 -3.44"}, "other site 2": {"energy_over_the_lowest_site_eV": 0.634, "nearest_neighbours_A": "1 O at 1.79", "height_over_the_clean_slab's_outermost_atom_A": 1.95, "most_displaced_atom_of_the_slab": "O, by 0.16 Å", "adatom's_Bader_charge_e": 0.96, "adatom's_Hirshfeld_moment_muB": 0.0, "change_in_the_work_function_eV": -0.61, "atoms_around_the_adatom_A": "Al 0.00 0.00 0.00; O 0.00 0.00 -1.79; Ti -1.76 0.00 -2.96; Ti 0.89 -1.52 -2.96; Ti 0.89 1.53 -2.96; O -2.58 -1.49 -1.93; O -2.58 1.50 -1.93; O 0.00 -2.98 -1.93; O 2.59 -1.48 -1.93; O 0.00 2.98 -1.93; O 2.59 1.49 -1.93"}}, "clean_surface": {"work_function_eV": {"r²SCAN+rVV10": 5.64, "rev-vdW-DF2": 5.91, "RPBE": 5.61}, "top_layer's_d_band_centre_from_the_Fermi_level_eV": {"r²SCAN+rVV10": {"Ti": 0.68}}}, "free_atom": {"moment_muB": {"r²SCAN+rVV10": 1.0, "rev-vdW-DF2": 1.0, "RPBE": 1.0}}, "run_times": ["r²SCAN+rVV10 relaxation of a clean slab (108 atoms): 578 s on 16 vCPUs (AMD EPYC).", "search for sites and paths on the learned potential PET-MAD-S v1.6.0 (109 atoms): 272 s on 8 vCPUs (AMD EPYC).", "r²SCAN+rVV10 single points that steer the search in the DFT code, 3 runs (109 atoms): 146 to 326 s each on 16 vCPUs (AMD EPYC, Intel Xeon).", "search for sites and paths on the learned potential PET-MAD-S v1.6.0, corrected to the DFT points so far, 6 runs (109 atoms): 194 to 423 s each on 8 vCPUs (AMD EPYC).", "r²SCAN+rVV10 points that settle a minimum, and its search for lower states, in the DFT code, 3 runs (109 atoms): 830 to 3,935 s each on 16 vCPUs (AMD EPYC, Intel Xeon).", "r²SCAN+rVV10 points that settle a saddle, and its search for lower states, in the DFT code, 2 runs (109 atoms): 768 to 1,642 s each on 16 vCPUs (AMD EPYC).", "r²SCAN+rVV10 single point of a clean slab, with the search for lower states, in the DFT code (108 atoms): 621 s on 16 vCPUs (AMD EPYC).", "r²SCAN+rVV10 states of a free atom in the DFT code (1 atoms): 332 s on 8 vCPUs (AMD EPYC).", "r²SCAN+rVV10 single points for the adatom's vibrations in the DFT code, 2 runs (109 atoms): 376 to 606 s each on 16 vCPUs (AMD EPYC, Intel Xeon).", "rev-vdW-DF2 relaxation of a clean slab, 2 runs (108 atoms): 31 to 286 s each on 16 vCPUs (AMD EPYC).", "rev-vdW-DF2 single point of a clean slab, with the search for lower states, in the DFT code (108 atoms): 261 s on 16 vCPUs (AMD EPYC).", "rev-vdW-DF2 states of a free atom in the DFT code (1 atoms): 164 s on 8 vCPUs (AMD EPYC).", "rev-vdW-DF2 points that settle a minimum, and its search for lower states, in the DFT code (109 atoms): 337 s on 16 vCPUs (AMD EPYC).", "rev-vdW-DF2 points that settle a saddle, and its search for lower states, in the DFT code (109 atoms): 485 s on 16 vCPUs (AMD EPYC).", "RPBE relaxation of a clean slab, 2 runs (108 atoms): 24 to 261 s each on 16 vCPUs (AMD EPYC).", "RPBE single point of a clean slab, with the search for lower states, in the DFT code (108 atoms): 226 s on 16 vCPUs (AMD EPYC).", "RPBE states of a free atom in the DFT code (1 atoms): 42 s on 8 vCPUs (AMD EPYC).", "RPBE points that settle a minimum, and its search for lower states, in the DFT code (109 atoms): 430 s on 16 vCPUs (AMD EPYC).", "RPBE points that settle a saddle, and its search for lower states, in the DFT code (109 atoms): 730 s on 16 vCPUs (Intel Xeon)."]}